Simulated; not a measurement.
{"formula": "Pt3Ge", "space_group": "C2/m", "property": "Bader charges", "method": {"name": "r²SCAN, with Bader's analysis of the density", "program": "our DFT code", "known_error": "In our tests on over 100 crystals, our DFT code's and VASP's mean charges of an element differed by 0.01 e in the median, and by about 0.3 e at most, in perchlorates, where our DFT code's match a calculation with all the electrons."}, "notes": ["A Bader charge is not an oxidation state: in a salt it's usually smaller, and in an alloy it also counts how the atoms share the space.", "Our own script averages the atoms' charges, and gives any maximum of the density on a bond between two like atoms of a non-metal or metalloid to those atoms.", "Electrons between the atoms, as in an electride, count as an atom's unless the density has a maximum there.", "The values leave out spin–orbit coupling."], "values": {"mean_charges_e": {"Pt": -0.31, "Ge": 0.92}, "mean_basin_volumes_Å3": {"Pt": 16.8, "Ge": 11.1}}, "structure": {"cell": {"a": 7.864, "b": 7.893, "c": 5.478, "beta": 133.67}, "sites": [["Pt", "4g", 0, 0.1946, 0], ["Pt", "4h", 0, 0.2675, 0.5], ["Pt", "4i", 0.2789, 0, 0.6147], ["Ge", "4i", 0.2775, 0, 0.0572]], "relaxed_in": "r²SCAN", "starting_structure": "a calculated one from the Alexandria database"}, "ground_state": {"method": "r²SCAN", "program": "our DFT code", "energy_above_hull_meV_per_atom": 3, "magnetic_order": "none"}, "notes_on_the_results": {"notes": ["The remaining notes are on the crystal's structure and ground state.", "Spin–orbit coupling takes the ground state's density of states at the Fermi level from 0.18 to 0.13 per eV per atom."]}, "run_times": {"this_property": ["Our DFT code, r²SCAN single point with Bader charges (8 atoms, 9×9×9 k-mesh): 11 s on 16 vCPUs (AMD EPYC)."]}}